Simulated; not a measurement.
{"series": "A radical breaks one of a surface atom's bonds (the etchant: Br; the surface: Ge(100)-(2×1), with one F on each dimer atom; the site: 1; the atom's end groups at first: F; the atom that the radical attacks: the reacting one; the kind of bond: one to the solid; the earlier steps' gas: F₂)", "what_changes": "the number of earlier steps on that atom", "about": "These values are gathered from the members' own records, and the series may have further members that aren't given here. A pair of members is compared in the methods that have both. The methods disagree on it if two put it in opposite orders, each by more than any stated margin, and it's otherwise too close to tell if one is within that margin. Signs are counted likewise. A percentage is null where the mean size is within the margin. Agreement between methods doesn't show that they're right.", "quantities": [{"quantity": "the largest rise on the whole way from the reactants to the products, any desorption included, in eV", "methods_and_checks": [{"for": ["0, (*Ge)₂(*GeF)GeF, bond to *GeF (a dimer bond)", "2, (*Ge)GeF₃, bond to *Ge (a back bond)"], "about": "Plane-wave PAW DFT on slabs in the DFT code, with no zero-point terms. A learned potential proposed the structures, r²SCAN+rVV10 converged them, and any other method is a single point on those. For five abstractions of H from silanes and germane by H or Br atoms in the gas, whose measured activation energies are 0.03 to 0.22 eV, r²SCAN+rVV10 and HSE06-D3(BJ) gave no barrier, and CCSD(T) on r²SCAN+rVV10's paths was 67% too low, so all missed our mark. The highest step of one atom's removal didn't predict the measured activation energies of eight whole etches of Si and SiO₂, and missed our mark. Three of those, all by halogens or their atoms, had a stage for which no path to a stable product was found, and the other five were off by 0.8 eV on average (about 80%). RPBE has no dispersion term, so can put a state that dispersion binds, as it does a large adsorbed molecule, far too high. The methods' agreement is therefore also counted without it. A value “on a cluster” is a hybrid's on the slab, corrected to the named method on a cluster that is cut from it, and so isn't independent of that hybrid's."}, {"for": ["1, (*Ge)₂GeF₂, bond to *Ge (a back bond)"], "about": "Plane-wave PAW DFT on slabs in the DFT code, with no zero-point terms. A learned potential proposed the structures, r²SCAN+rVV10 converged them, and any other method is a single point on those. For five abstractions of H from silanes and germane by H or Br atoms in the gas, whose measured activation energies are 0.03 to 0.22 eV, r²SCAN+rVV10 and HSE06-D3(BJ) gave no barrier, and CCSD(T) on r²SCAN+rVV10's paths was 67% too low, so all missed our mark. The highest step of one atom's removal didn't predict the measured activation energies of eight whole etches of Si and SiO₂, and missed our mark. Three of those, all by halogens or their atoms, had a stage for which no path to a stable product was found, and the other five were off by 0.8 eV on average (about 80%). RPBE has no dispersion term, so can put a state that dispersion binds, as it does a large adsorbed molecule, far too high. The methods' agreement is therefore also counted without it."}], "members": [{"member": "0, (*Ge)₂(*GeF)GeF, bond to *GeF (a dimer bond)", "note": "No saddle was found. Its own record lists a doubt. Its path was found by leading the etchant in along one line, and a free one may react elsewhere first.", "r²SCAN+rVV10": 0.0}, {"member": "1, (*Ge)₂GeF₂, bond to *Ge (a back bond)", "note": "No saddle was found. Its own record lists a doubt. Its path was found by leading the etchant in along one line, and a free one may react elsewhere first.", "r²SCAN+rVV10": 0.0}, {"member": "2, (*Ge)GeF₃, bond to *Ge (a back bond)", "note": "Its own record lists a doubt. Earlier steps left its group in a pit, and the value includes the relief of any strain there.", "r²SCAN+rVV10": 0.75, "HSE06-D3(BJ)": 0.65, "rev-vdW-DF2": 0.52, "RPBE": 0.0, "ωB97M-V on a cluster": 0.67}]}, {"quantity": "the reaction energy, in eV", "methods_and_checks": [{"for": ["0, (*Ge)₂(*GeF)GeF, bond to *GeF (a dimer bond)", "2, (*Ge)GeF₃, bond to *Ge (a back bond)"], "about": "Plane-wave PAW DFT on slabs in the DFT code, with no zero-point terms. A learned potential proposed the structures, r²SCAN+rVV10 converged them, and any other method is a single point on those. For five abstractions of H from silanes and germane by H or Br atoms in the gas, whose measured activation energies are 0.03 to 0.22 eV, r²SCAN+rVV10 and HSE06-D3(BJ) gave no barrier, and CCSD(T) on r²SCAN+rVV10's paths was 67% too low, so all missed our mark. The highest step of one atom's removal didn't predict the measured activation energies of eight whole etches of Si and SiO₂, and missed our mark. Three of those, all by halogens or their atoms, had a stage for which no path to a stable product was found, and the other five were off by 0.8 eV on average (about 80%). RPBE has no dispersion term, so can put a state that dispersion binds, as it does a large adsorbed molecule, far too high. The methods' agreement is therefore also counted without it. A value “on a cluster” is a hybrid's on the slab, corrected to the named method on a cluster that is cut from it, and so isn't independent of that hybrid's."}, {"for": ["1, (*Ge)₂GeF₂, bond to *Ge (a back bond)"], "about": "Plane-wave PAW DFT on slabs in the DFT code, with no zero-point terms. A learned potential proposed the structures, r²SCAN+rVV10 converged them, and any other method is a single point on those. For five abstractions of H from silanes and germane by H or Br atoms in the gas, whose measured activation energies are 0.03 to 0.22 eV, r²SCAN+rVV10 and HSE06-D3(BJ) gave no barrier, and CCSD(T) on r²SCAN+rVV10's paths was 67% too low, so all missed our mark. The highest step of one atom's removal didn't predict the measured activation energies of eight whole etches of Si and SiO₂, and missed our mark. Three of those, all by halogens or their atoms, had a stage for which no path to a stable product was found, and the other five were off by 0.8 eV on average (about 80%). RPBE has no dispersion term, so can put a state that dispersion binds, as it does a large adsorbed molecule, far too high. The methods' agreement is therefore also counted without it."}], "members": [{"member": "0, (*Ge)₂(*GeF)GeF, bond to *GeF (a dimer bond)", "note": "Its own record lists a doubt.", "r²SCAN+rVV10": -2.15, "HSE06-D3(BJ)": -2.02, "rev-vdW-DF2": -2.12, "RPBE": -1.4, "ωB97M-V on a cluster": -1.95}, {"member": "1, (*Ge)₂GeF₂, bond to *Ge (a back bond)", "note": "Its own record lists a doubt. It's to the lowest product found. The path's own is -1.33 eV in r²SCAN+rVV10.", "HSE06-D3(BJ)": -1.2, "rev-vdW-DF2": -1.6, "RPBE": -1.15}, {"member": "2, (*Ge)GeF₃, bond to *Ge (a back bond)", "note": "Its own record lists a doubt. Earlier steps left its group in a pit, and the value includes the relief of any strain there.", "r²SCAN+rVV10": -0.98, "HSE06-D3(BJ)": -1.09, "rev-vdW-DF2": -1.23, "RPBE": -2.12, "ωB97M-V on a cluster": -0.91}]}]}